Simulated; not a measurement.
{"formula": "Ca2ZnGe2", "space_group": "C2/m", "property": "optical response and colour of a metal", "method": {"name": "r²SCAN", "program": "dft", "known_error": "In our tests on 21 metals, its reflectance near 633 nm missed the measured one by 4 percentage points in the median, but by 19 to 28 in copper, TiN and AuAl₂, and in an earlier test by 38 in VN."}, "notes": ["The spectrum is that of independent particles, without local fields or spin–orbit coupling. The free electrons' damping isn't calculated, but taken as 0.1 eV. The transitions between bands are smeared by 0.1 eV, and their lifetimes, which would smooth peaks and dips, are left out.", "A reflectance is a flat surface's at normal incidence, and the colour is that of its mirror reflection in daylight. They and ε are means over polarisations. The film is free-standing and has that mean ε, and the sunlight is AM1.5G. The sphere is far smaller than the wavelength, and a value for a range is a mean over photon energy.", "The lowest plasmon is taken as the first energy at which ε₁ rises through zero with an ε₂ under 2, or under 5 if that zero is sharp. The strongest peak of energy loss can lie far higher. Over 8 eV ε₁ often grazes zero, so the plasmon can be many eV wide, and another zero could have counted. Its energy hasn't been tested against measurement."], "structure": {"cell": {"a": 10.642, "b": 4.497, "c": 10.55, "beta": 118.88}, "sites": [["Ca", "4i", 0.0106, 0, 0.3294], ["Ca", "4i", 0.1836, 0, 0.1033], ["Zn", "4i", 0.2797, 0, 0.6472], ["Ge", "4i", 0.3614, 0, 0.4423], ["Ge", "4i", 0.4829, 0, 0.115]], "relaxed_in": "r²SCAN", "starting_structure": "a calculated one from the Alexandria database"}, "values": {"unscreened_plasma_energy_of_free_electrons_eV": 1.51, "least_unscreened_plasma_energy_over_polarisations_eV": 1.12, "polarisation_of_plasmon_and_onset": "in the direction in which the crystal conducts best", "lowest_plasmon_eV": 13.9, "interband_onset_eV": null, "reflectance_percent": {"450 nm": 54, "550 nm": 50, "633 nm": 49, "650 nm": 48}, "permittivity_at_633_nm": {"ε1": 17, "ε2": 20}, "interband_ε2": {"0.5 eV": 12, "0.75 eV": 14, "1 eV": 11, "1.25 eV": 13, "1.5 eV": 14, "2 eV": 21, "3 eV": 22, "5 eV": 5.9}, "colour_CIELAB": {"L*": 76, "a*": 2, "b*": -4, "C*": 4}, "sunlight_absorbed_by_an_opaque_piece_percent": 52, "daylight_through_a_10_nm_film_percent": 20, "width_of_hyperbolic_range_eV": 0.0, "absorption_of_a_small_sphere_in_water_um2_per_um3": {"400 to 700 nm": 9.0, "700 to 1350 nm": 3.4}, "mean_interband_ε2_from_800_to_2500_nm": 13}, "ground_state": {"method": "r²SCAN", "program": "dft", "energy_above_hull_meV_per_atom": 41, "magnetic_order": "none"}, "notes_on_the_results": {"notes": ["The free electrons' plasma energy is 1.51 eV (1.9 along b, 1.5 perpendicular to the bc plane and 1.1 along c). The plasmon is given for light polarised in the direction in which the crystal conducts best. That polarisation's ε₁ first rises through zero at 0.43 eV, but with an ε₂ of 25 that is too damped to count as a plasmon. The lowest zero that is sharp, or has little loss, is the plasmon at 13.90 eV.", "Up to 8 eV, the mean ε₂ of the transitions between bands has a local peak of 25 at 2.8 eV. For light polarised in the direction in which the crystal conducts best, the ε₂ of the transitions between bands is already over 1 at 0.3 eV, the lowest energy that is looked at, so no onset is given. A clear window, in which it stays under 1 just above the plasmon, is looked for only where the plasmon lies under 5 eV.", "At 633 nm, by axis, ε is 14 + 13i along b, 16 + 22i at 22° from c and 21 + 25i at 51° from a. Depending on the polarisation, the reflectance runs from 43 to 53%, a contrast of 10 points.", "The absorption of a small sphere of it in water has no strong, clear peak between 0.5 and 5 eV, but rises to 92 μm² per μm³ by 5 eV. The sphere's plasmon needs ε₁ near −3.5 and a small ε₂.", "From 2.73 eV to 3.47 eV, ε₁ is negative for one polarisation and positive for another, and that is the widest of several such stretches. But to count as hyperbolic it has to be larger in size than ε₂ in both, and no such range is 0.05 eV wide. Within that stretch it comes nearest at 2.90 eV, where ε is −4.5 + 22i perpendicular to the ab plane and 4.1 + 20i along b."]}, "run_times": {"this_property": ["r²SCAN single point with independent-particle optics (10 atoms, 288 k-points, 144-point k-mesh for the optics, 144 bands, k·p interpolation between the k-points): 44 s on 16 vCPUs (AMD EPYC)."]}}